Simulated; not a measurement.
{"formula": "Tl2SnCl4F2", "space_group": "C2/m", "property": "relaxed structure and formation energy", "method": {"name": "r²SCAN+rVV10", "program": "our DFT code"}, "notes": ["A learned potential took the relaxation's first steps, and DFT finished it. No distortion of lower symmetry was looked for, except any that an order of spins or orbitals brings, so the crystal may be unstable against one.", "The values with spin–orbit coupling rest on a further run, with no atom moved. All the others leave it out. In our tests on six compounds, our DFT code and VASP differed by 0.01 eV per atom on average in the coupling's effect on the formation energy.", "The hull is built from a list of measured and predicted phases of these elements, in the same method. Most of those were relaxed by a learned potential and then loosely by DFT, which in a few left the potential's cell as it was.", "Without spin–orbit coupling, which lowers free atoms of Tl, Pb, Bi and Po, the cohesive energy is too high.", "A label such as Cl1 counts that element's sites, in the structure's order.", "Our list of phases has no other structure of this formula, so none was compared.", "Without spin–orbit coupling, the gap in r²SCAN+rVV10 of a halide of Tl or Pb is typically about 10% too narrow."], "values": {"formation_energy_eV_per_atom": -1.685, "energy_above_hull_meV_per_atom": 19, "cohesive_energy_eV_per_atom": 3.37, "band_gap_eV": 3.31, "gap_is_direct": false, "least_direct_gap_eV": 3.84, "density_g_per_cm3": 5.38, "volume_Å3_per_atom": 24.24, "magnetic_order": "none", "formation_energy_with_spin_orbit_eV_per_atom": -1.639, "band_gap_with_spin_orbit_eV": 3.31, "least_direct_gap_with_spin_orbit_eV": 3.8, "dimensions_of_bonding": 3, "is_polar": false, "nearest_neighbours_Å": {"Sn–F": 1.98, "Sn–Cl": 2.43, "Tl–F": 2.93}, "neighbours": {"Tl": "2 F at 2.93 Å (89° apart) and 8 Cl (4 at 3.35, 2 at 3.37 and 2 at 3.40 Å)", "Sn": "2 F at 1.98 Å (180° apart) and 4 Cl (2 at 2.43 and 2 at 2.44 Å) [SnF₂Cl₄ octahedron]", "Cl1": "1 Sn at 2.44 Å and 4 Tl at 3.35 Å", "Cl2": "1 Sn at 2.43 Å", "F": "1 Sn at 1.98 Å and 2 Tl at 2.93 Å"}, "shortest_distances_of_other_pairs_Å": {"Tl–Sn": 3.94}, "lowest_mixture_of_other_formulas": [{"formula": "Tl2SnCl6", "space_group": "Fm-3m", "share_of_atoms": 0.667, "formation_energy_eV_per_atom": -1.31, "structure_is_from": "the Materials Project"}, {"formula": "Tl2SnF6", "space_group": "P-3m1", "share_of_atoms": 0.333, "formation_energy_eV_per_atom": -2.493, "structure_is_from": "the Materials Project"}], "energy_above_that_mixture_meV_per_atom": 19}, "structure": {"cell": {"a": 8.996, "b": 9.866, "c": 6.672, "beta": 132.53}, "sites": [["Tl", "4g", 0, 0.2125, 0], ["Sn", "2c", 0, 0, 0.5], ["Cl", "4h", 0, 0.2475, 0.5], ["Cl", "4i", 0.2914, 0, 0.9874], ["F", "4i", 0.1708, 0, 0.412]], "relaxed_in": "r²SCAN+rVV10", "before_relaxation": {"source": "a calculated one, made by putting other elements into a structure from the Materials Project or the Crystallography Open Database and relaxing it with the learned potential PET-OMat", "space_group": "C2/m", "cell": {"a": 9.679, "b": 10.298, "c": 6.957, "beta": 133.85}, "sites": [["Tl", "4g", 0, 0.21, 0], ["Sn", "2c", 0, 0, 0.5], ["Cl", "4h", 0, 0.2395, 0.5], ["Cl", "4i", 0.2975, 0, 0.9717], ["F", "4i", 0.1395, 0, 0.3776]]}}, "notes_on_the_results": {"notes": ["Through its 8 Cl and 2 F, Tl shares faces with 3 Tl and 2 Sn, edges with 3 Tl and 2 Sn, and corners with 8 Tl. Through its 4 Cl and 2 F, Sn shares faces with 4 Tl, and edges with 4 Tl.", "The formation energy is relative to hcp Tl, grey Sn, Cl₂ molecules and F₂ molecules.", "No moments survive from a start with parallel spins.", "The band gap is indirect, from the zone-boundary point k = (1, 0, −0.5) to Γ. The least direct gap lies at the zone-boundary point k = (1, 0, −0.5). Here k is in the reciprocal axes of the conventional cell."], "on_the_method": {"known_error": "On compounds with a large volume per atom in our tests, it missed measured formation enthalpies by 0.06 eV per atom and volumes by 1.7% on average. Its competing phases and elements may have used any of our builds. Put on one zero, their energies agreed within 0.13 meV per atom in nine of ten, but about one magnetic run in fifty ended in another state."}}, "run_times": {"relaxation_and_ground_state": ["Our DFT code, r²SCAN+rVV10 single point (9 atoms, 48 k-points, spin-polarised): 6 s on 4 vCPUs (AMD EPYC 9R05).", "Our DFT code, r²SCAN+rVV10 relaxation (9 atoms, 48 k-points, 8 steps): 15 s on 4 vCPUs (Intel Xeon 6975P-C).", "Our DFT code, r²SCAN+rVV10 relaxation (9 atoms, 192 k-points, 2 steps): 9 s on 16 vCPUs (Intel Xeon).", "Our DFT code, r²SCAN+rVV10 single point with band energies (9 atoms, 48 k-points, bands at 96 k-points): 7 s on 16 vCPUs (Intel Xeon).", "Our DFT code, r²SCAN+rVV10 single point with band energies (9 atoms, 48 k-points, bands at 21 k-points): 12 s on 4 vCPUs (Intel Xeon).", "Our DFT code, r²SCAN+rVV10 single point (9 atoms, 3×3×3 k-mesh): 11 s on 4 vCPUs (Intel Xeon).", "Our DFT code, r²SCAN+rVV10+SOC single point with band energies (9 atoms, 3×3×3 k-mesh, bands at 12 k-points): 11 s on 16 vCPUs (Intel Xeon).", "Together these used 10 vCPU-minutes."]}}